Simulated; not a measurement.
{"formula": "SrZnPdF6", "space_group": "P312", "property": "Bader charges", "method": {"name": "r²SCAN, with Bader's analysis of the density", "program": "our DFT code", "known_error": "In our tests on over 100 crystals, our DFT code's and VASP's mean charges of an element differed by 0.01 e in the median, and by about 0.3 e at most, in perchlorates, where our DFT code's match a calculation with all the electrons."}, "notes": ["A Bader charge is not an oxidation state: in a salt it's usually smaller, and in an alloy it also counts how the atoms share the space.", "Our own script averages the atoms' charges, and gives any maximum of the density on a bond between two like atoms of a non-metal or metalloid to those atoms.", "The remaining notes are on the crystal's structure and ground state.", "r²SCAN can choose the wrong magnetic order, or give one to a crystal that really has none."], "caution": "The crystal's structure or ground state is in some doubt; see the notes after the results.", "structure": {"cell": {"a": 5.49, "c": 5.186}, "sites": [["Sr", "1a", 0, 0, 0], ["Zn", "1d", "1/3", "2/3", 0.5], ["Pd", "1f", "2/3", "1/3", 0.5], ["F", "6l", 0.0196, 0.3649, 0.7186]], "relaxed_in": "r²SCAN", "starting_structure": "a calculated one from the Alexandria database"}, "values": {"mean_charges_e": {"Sr": 1.75, "Zn": 1.51, "Pd": 1.3, "F": -0.76}, "mean_basin_volumes_Å3": {"Sr": 17.8, "Zn": 8.5, "Pd": 15.2, "F": 15.6}}, "ground_state": {"method": "r²SCAN", "program": "our DFT code", "energy_above_hull_meV_per_atom": 42, "magnetic_order": "ferromagnetic", "kind_of_order_is_decided_in_this_method": false}, "notes_on_the_results": {"notes": ["The remaining notes are on the crystal's structure and ground state.", "The magnetic order is undecided, since the lowest states are too close to rank with confidence.", "The gap depends on the order: in r²SCAN and on the same k-points, another state, with opposed spins and no net moment, has a gap that is 0.07 eV wider.", "Without a U, the gap in r²SCAN of a compound with moments on an open d shell can be several times too narrow."]}, "run_times": {"this_property": ["Our DFT code, r²SCAN single point with Bader charges (9 atoms, 392 k-points, spin-polarised): 55 s on 4 vCPUs (AMD EPYC)."]}}